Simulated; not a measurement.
{"formula": "Na3BiSc2Te6", "space_group": "C2/m", "property": "electric field gradients and quadrupole couplings", "method": {"name": "r²SCAN+rVV10", "program": "dft", "known_error": "In our tests on 74 crystals, 83 quadrupole couplings of various elements lay typically 10% from the measured ones, and within 25% four times in five, though small ones can be far off."}, "notes": ["The gradients are for atoms at rest. Vzz is the tensor's principal value of largest size. A coupling is the size of eQVzz/h, for the isotope's tabulated quadrupole moment Q (Stone, IAEA, INDC(NDS)-0833, 2021, and for Bi arXiv:2503.19488). A site's number counts its element's sites in the structure's order. The gradients are calculated with harder PAW data than usual, which can change the gradients at elements other than Bi by about a tenth.", "Spin–orbit coupling is left out, which can move the gradients at and beside Bi and Te. In our tests it moved some heavy elements' by next to nothing, and Bi's in Bi₂Se₃ by over half.", "The remaining notes are on the crystal's structure and ground state.", "Without spin–orbit coupling, the gap in r²SCAN+rVV10 of a compound of Pb, Bi or Po can be far wider than the real one, as it is in PbTe and Bi₂Te₃.", "With spin–orbit coupling a gap in r²SCAN+rVV10 is usually too narrow, so it needn't be nearer the real one than the gap without."], "caution": "Some of these results are doubtful; see the notes after them.", "structure": {"cell": {"a": 7.467, "b": 12.938, "c": 7.811, "beta": 108.64}, "sites": [["Na", "2a", 0, 0, 0], ["Na", "4g", 0, 0.3416, 0], ["Bi", "2d", 0, 0.5, 0.5], ["Sc", "4h", 0, 0.1681, 0.5], ["Te", "4i", 0.2261, 0, 0.7254], ["Te", "8j", 0.2491, 0.1742, 0.2717]], "relaxed_in": "r²SCAN+rVV10", "starting_structure": "a calculated one from the Alexandria database"}, "values": {"sites": {"Na1": {"Vzz_1e21_V_per_m2": -0.193, "asymmetry": 0.03, "isotope": "23Na", "quadrupole_coupling_size_MHz": 0.486, "highest_NQR_line_MHz": 0.243}, "Na2": {"Vzz_1e21_V_per_m2": -0.123, "asymmetry": 0.87, "isotope": "23Na", "quadrupole_coupling_size_MHz": 0.31, "highest_NQR_line_MHz": 0.173}, "Bi": {"Vzz_1e21_V_per_m2": -7.58, "asymmetry": 0.0, "Vzz_axis": "at 61° to its shortest bond (to Te)", "isotope": "209Bi", "quadrupole_coupling_size_MHz": 77.4, "highest_NQR_line_MHz": 12.9}, "Sc": {"Vzz_1e21_V_per_m2": -0.105, "asymmetry": 0.07, "isotope": "45Sc", "quadrupole_coupling_size_MHz": 0.557, "highest_NQR_line_MHz": 0.119}, "Te1": {"Vzz_1e21_V_per_m2": 16.6, "asymmetry": 0.07}, "Te2": {"Vzz_1e21_V_per_m2": 17.2, "asymmetry": 0.08}}}, "ground_state": {"method": "r²SCAN+rVV10", "program": "dft", "energy_above_hull_meV_per_atom": 9, "magnetic_order": "none"}, "notes_on_the_results": {"notes": ["By Löwdin's projections, Bi's p orbital along the axis of Vzz holds 0.85 electrons, and the two across it 0.81 each on average. These counts move charge from anions to cations, so they compare only between sites with like neighbours, and to about 0.03 electron. In our tests an imbalance of under 0.2 electron followed the gradient poorly.", "Where the asymmetry is near 1, Vzz's sign and axis say little."]}, "run_times": {"this_property": ["r²SCAN+rVV10 single point with electric field gradients (12 atoms, 5×5×5 k-mesh, 800 eV cutoff): 39 s on 16 vCPUs (Intel Xeon).", "r²SCAN+rVV10 single point (12 atoms, 5×5×5 k-mesh): 16 s on 16 vCPUs (Intel Xeon).", "Together these used 15 vCPU-minutes."]}}